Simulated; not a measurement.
{"material": "GaN with Si on 12.5% of the cation sites and compensating vacancies on 4.17% of the cation sites, stress-free", "wanted": "its permittivity, stiffness and piezoelectric constants", "series": ["Wurtzites with 6 Si on cation sites and 2 cation vacancies, in a cell of 48 formula units, stress-free: the host changes", "GaN with 6 X on cation sites and 2 cation vacancies, in a cell of 48 formula units, stress-free: the element X changes", "GaN with 3n Si on cation sites and n cation vacancies, in a cell of 48 formula units, stress-free: the number n changes"], "method": "Plane-wave PAW DFT in our DFT code, at 0 K, in a neutral periodic cell of 48 formula units, Ga40Si6N48, with a smooth cutoff centred at 570 eV (510 in HSE06). Structures were searched with the learned potential PET-MAD, and relaxed on the forces of r²SCAN+rVV10. The cations are in one fixed quasi-random arrangement. Vacancies and guest anions are on the lowest sites that a search of the stress-free phase found. The cell's a and c are relaxed, and it keeps its hexagonal shape. Values in r²SCAN, PBEsol, LDA and HSE06 are each relaxed again in that functional, on its own lattice. Gaps are between the last filled and the first empty level on four k-points that include Γ, after a search for lower electronic states. Optical permittivities and Born charges are by perturbation theory, on k-points that our DFT code refines. The ions' harmonic response, the stiffness and the Berry phases are by finite differences on a shifted 2×2×2 k-mesh, and in HSE06 on those four points.", "definitions": "Permittivities are relative and at fixed strain, stiffnesses are at fixed field, and piezoelectric constants are the proper ones. All are those of one domain, with no part from moving walls, hopping defects or a change of phase. Axis 3 is c, from a cation to the anion that it bonds along c, and the tensors are averaged about it. d33f = e33/C33 and e31f = e31 − e33·C13/C33 are a clamped film's, kt² = e33²/(e33² + ε₀·ε33·C33), and the sound speed is the longitudinal one at open circuit. The effective polar frequency is that at which one vibration with all the Born charges' strength would give the ions' part of the permittivity. The shifts are means along axis 3, for a field or a strain along it, and linearity is tested only there. Coordinations are Hoppe's effective ones.", "known_errors": ["Mean errors of r²SCAN+rVV10 against measurements at room temperature, with marks that were set beforehand: undoped wurtzites' stiffness, 5% on 15 values (mark 10%); undoped wurtzites' piezoelectric constants, 17% on 6 values (mark 20%); undoped wurtzites' static permittivity, 8% on 5 values (mark 15%); d33 in wurtzite alloys other than AlScN, 57% on 4 values (mark 30%), which misses; their gain in d33, 37% on 6 changes with doping (mark 50%); wurtzites' optical permittivity, 12% on 11 values (mark 10%) and 37% on 5 changes with doping (mark 50%), which misses.", "For GaN alone, the sizes were off by these amounts: static permittivity +0 to +1% (2 values); stiffness −2 to +5% (5 values); optical permittivity +1% (1 value).", "Most alloys' measured values are films' or resonators', and laboratories differ by up to about half, so that error may not all be the method's. Strained films, GaN's piezoelectric constants and hosts other than AlN, GaN and ZnO weren't checked against measurements.", "Against denser k-meshes, in three alloys, the semilocal permittivities, stiffnesses and e33 moved by 0.2% at most, and the shears' e by under 2%.", "In 8 polar cells VASP, along our DFT code's patterns of shifts, differed on average by 12.6% in the ions' part of ε33, 1.2% in e33 and 0.3% in C33.", "In 12 nitride alloys, the standard deviation between two or three quasi-random arrangements was 0 to 8% in e33, 1 to 12% in d33f and 0 to 5% in ε33."], "phases": {"wurtzite": {"static_permittivity_33": {"r²SCAN+rVV10": 10.53, "r²SCAN": 10.61, "PBEsol": 11.18, "LDA": 10.74, "HSE06": 10.29}, "static_permittivity_11": {"r²SCAN+rVV10": 9.54, "r²SCAN": 9.59, "PBEsol": 10.11, "LDA": 9.74, "HSE06": 9.29}, "optical_permittivity_33": {"r²SCAN+rVV10": 5.34, "r²SCAN": 5.32, "PBEsol": 5.8, "LDA": 5.63, "HSE06": 5.04}, "optical_permittivity_11": {"r²SCAN+rVV10": 5.17, "r²SCAN": 5.16, "PBEsol": 5.61, "LDA": 5.45, "HSE06": 4.91}, "e33_C_per_m2": {"r²SCAN+rVV10": 0.82, "r²SCAN": 0.75, "PBEsol": 0.8, "LDA": 0.87, "HSE06": 0.79}, "e31_C_per_m2": {"r²SCAN+rVV10": -0.4, "r²SCAN": -0.36, "PBEsol": -0.39, "LDA": -0.42, "HSE06": -0.37}, "e15_C_per_m2": {"r²SCAN+rVV10": -0.31, "r²SCAN": -0.28, "PBEsol": -0.29, "LDA": -0.32, "HSE06": -0.29}, "d33_pm_per_V": {"r²SCAN+rVV10": 2.8, "r²SCAN": 2.6, "PBEsol": 2.9, "LDA": 3.0, "HSE06": 2.7}, "d31_pm_per_V": {"r²SCAN+rVV10": -1.4, "r²SCAN": -1.3, "PBEsol": -1.4, "LDA": -1.5, "HSE06": -1.3}, "d15_pm_per_V": {"r²SCAN+rVV10": -3.2, "r²SCAN": -2.9, "PBEsol": -3.3, "LDA": -3.4, "HSE06": -3.0}, "d33f_pm_per_V": {"r²SCAN+rVV10": 2.14, "r²SCAN": 1.99, "PBEsol": 2.22, "LDA": 2.25, "HSE06": 2.09}, "e31f_C_per_m2": {"r²SCAN+rVV10": -0.59, "r²SCAN": -0.54, "PBEsol": -0.58, "LDA": -0.63, "HSE06": -0.56}, "thickness_coupling_kt2_percent": {"r²SCAN+rVV10": 1.8, "r²SCAN": 1.6, "PBEsol": 1.8, "LDA": 2.0, "HSE06": 1.8}, "C33_GPa": {"r²SCAN+rVV10": 384, "r²SCAN": 379, "PBEsol": 361, "LDA": 385, "HSE06": 381}, "C11_GPa": {"r²SCAN+rVV10": 352, "r²SCAN": 349, "PBEsol": 330, "LDA": 350, "HSE06": 354}, "C12_GPa": {"r²SCAN+rVV10": 128, "r²SCAN": 124, "PBEsol": 120, "LDA": 129, "HSE06": 126}, "C13_GPa": {"r²SCAN+rVV10": 93, "r²SCAN": 89, "PBEsol": 87, "LDA": 94, "HSE06": 92}, "C44_GPa": {"r²SCAN+rVV10": 95, "r²SCAN": 96, "PBEsol": 89, "LDA": 94, "HSE06": 98}, "sound_speed_along_c_km_per_s": {"r²SCAN+rVV10": 8.27, "r²SCAN": 8.24, "PBEsol": 8.04, "LDA": 8.21, "HSE06": 8.26}, "gap_eV": {"r²SCAN+rVV10": 1.64, "r²SCAN": 1.62, "PBEsol": 1.17, "LDA": 1.37, "HSE06": 2.53}, "lattice_constants_A": {"r²SCAN+rVV10": [3.148, 5.12], "r²SCAN": [3.155, 5.131], "PBEsol": [3.154, 5.132], "LDA": [3.126, 5.088], "HSE06": [3.155, 5.124]}, "what_explains_them_in_r²SCAN+rVV10": {"c_over_a": 1.627, "mean_u": 0.3771, "least_and_most_buckling_of_a_column_A": [0.48, 0.75], "volume_per_cation_site_A3": 21.97, "density_g_per_cm3": 5.717, "by_element": {"Ga": {"coordination": 4.0, "bond_A": 1.937, "bader_charge_e": 1.68, "born_charge_11_33_e": [2.65, 2.77], "shift_against_N_pm_per_MV_per_cm": 0.25, "shift_against_N_pm_per_percent_of_strain": 0.87}, "Si": {"coordination": 3.8, "bond_A": 1.759, "bader_charge_e": 3.14, "born_charge_11_33_e": [3.13, 3.24], "shift_against_N_pm_per_MV_per_cm": 0.17, "shift_against_N_pm_per_percent_of_strain": 0.41}, "N": {"coordination": 3.7, "bond_A": 1.903, "bader_charge_e": -1.79, "born_charge_11_33_e": [-2.6, -2.71]}}, "largest_shear_stress_that_the_held_shape_leaves_GPa": 0.4, "vacancies'_and_guest_anions'_sites": [{"what": "cation vacancy", "bonded_sites": ["N", "N", "N", "N"], "nearest_dopant_A": 3.1, "nearest_vacancy_A": 5.5}, {"what": "cation vacancy", "bonded_sites": ["N", "N", "N", "N"], "nearest_dopant_A": 3.1, "nearest_vacancy_A": 5.5}], "effective_polar_frequency_11_33_per_cm": [563, 538], "ions'_part_of_the_permittivity_33": {"linear": 5.2, "between fields of ±1 MV/cm": 5.2}, "with_the_ions_clamped": {"e33_C_per_m2": -0.79, "C33_GPa": 481}, "ions'_part_of_e33_C_per_m2": {"linear": 1.61, "between strains of ±0.5%": 1.61}}}}, "changes": {"from": "GaN, stress-free", "the wurtzite phase's static permittivity along c": {"r²SCAN+rVV10": -0.01, "r²SCAN": -0.02, "PBEsol": -0.01, "LDA": 0.04, "HSE06": 0.01, "methods_agree_on_the_sign": "too close to tell"}, "the wurtzite phase's e33, in C/m²": {"r²SCAN+rVV10": 0.03, "r²SCAN": 0.02, "PBEsol": 0.05, "LDA": 0.06, "HSE06": 0.02, "methods_agree_on_the_sign": "yes"}, "the wurtzite phase's d33 with its plane clamped, in pm/V": {"r²SCAN+rVV10": 0.18, "r²SCAN": 0.17, "PBEsol": 0.26, "LDA": 0.27, "HSE06": 0.17, "methods_agree_on_the_sign": "yes"}, "the wurtzite phase's thickness coupling kt², in %": {"r²SCAN+rVV10": 0.2, "r²SCAN": 0.2, "PBEsol": 0.3, "LDA": 0.3, "HSE06": 0.2, "methods_agree_on_the_sign": "yes"}, "the wurtzite phase's C33, in GPa": {"r²SCAN+rVV10": -20, "r²SCAN": -20, "PBEsol": -21, "LDA": -24, "HSE06": -20, "methods_agree_on_the_sign": "yes"}}, "r²SCAN+rVV10_structure_of_the_wurtzite_phase": {"cell_A": [[9.443, 0.0, 0.0], [0.0, 10.904, 0.0], [0.0, 0.0, 10.24]], "fractional_positions": {"Ga": "0.0013 0.9984 0.0002; 0.1664 0.2498 0.0020; 0.9991 0.1679 0.2539; 0.1687 0.4178 0.2547; 0.0063 0.9976 0.4999; 0.1688 0.2506 0.4994; 0.9995 0.1648 0.7497; 0.1626 0.4176 0.7476; 0.9977 0.5000 0.9996; 0.1675 0.7492 0.9933; 0.9997 0.6676 0.2567; 0.1687 0.9147 0.2575; 0.9974 0.5079 0.4953; 0.0031 0.6669 0.7431; 0.1694 0.9090 0.7420; 0.3325 0.9985 0.0006; 0.4987 0.2502 0.0001; 0.3366 0.1648 0.2537; 0.5012 0.4221 0.2607; 0.5020 0.2556 0.5031; 0.3324 0.1682 0.7496; 0.3321 0.4989 0.9971; 0.5018 0.7477 0.9983; 0.3300 0.6637 0.2573; 0.5009 0.9139 0.2533; 0.4916 0.7430 0.4964; 0.4974 0.9143 0.7473; 0.6660 0.9992 0.0009; 0.8333 0.2520 0.0007; 0.6658 0.1708 0.2524; 0.6653 0.0004 0.4997; 0.8338 0.2554 0.4971; 0.6669 0.1688 0.7511; 0.8272 0.4175 0.7454; 0.6677 0.5009 0.9974; 0.8324 0.7486 0.9990; 0.8321 0.9156 0.2532; 0.8334 0.7471 0.4947; 0.6643 0.6601 0.7449; 0.8322 0.9144 0.7488", "Si": "0.3302 0.0004 0.4982; 0.5044 0.4203 0.7489; 0.3391 0.5005 0.4959; 0.3328 0.6671 0.7470; 0.8379 0.4197 0.2561; 0.6685 0.6706 0.2558", "N": "0.9991 0.9996 0.1897; 0.1686 0.2500 0.1926; 0.0015 0.1677 0.4410; 0.1798 0.4237 0.4480; 0.0014 0.9966 0.6898; 0.1671 0.2510 0.6886; 0.9993 0.1668 0.9404; 0.1654 0.4165 0.9366; 0.9908 0.4938 0.1906; 0.1681 0.7488 0.1846; 0.9944 0.6678 0.4361; 0.1812 0.9356 0.4401; 0.9966 0.4987 0.6859; 0.1816 0.7389 0.7070; 0.9986 0.6656 0.9379; 0.1681 0.9173 0.9345; 0.3364 0.9981 0.1878; 0.5005 0.2556 0.1890; 0.3388 0.1563 0.4469; 0.4746 0.4127 0.4415; 0.3347 0.0026 0.6739; 0.4979 0.2652 0.6963; 0.3330 0.1655 0.9378; 0.4972 0.4160 0.9255; 0.3343 0.4999 0.1829; 0.5104 0.7410 0.1895; 0.3418 0.6452 0.4391; 0.4844 0.9223 0.4451; 0.3460 0.5053 0.6855; 0.4871 0.7427 0.6908; 0.3383 0.6627 0.9231; 0.4988 0.9150 0.9366; 0.6660 0.0022 0.1909; 0.8311 0.2658 0.1916; 0.6651 0.1687 0.4409; 0.8529 0.4092 0.4185; 0.6629 0.0007 0.6894; 0.8331 0.2493 0.6872; 0.6662 0.1669 0.9403; 0.8324 0.4164 0.9376; 0.6801 0.5082 0.1981; 0.8207 0.7448 0.1892; 0.6617 0.6939 0.4173; 0.8347 0.9209 0.4404; 0.6528 0.4927 0.7033; 0.8293 0.7476 0.6865; 0.6665 0.6662 0.9365; 0.8327 0.9161 0.9390"}}, "run_times": ["one phase's search with PET-MAD, and its r²SCAN+rVV10 relaxations in our DFT code, 2 runs (94 atoms): 638 to 1,810 s each on 8 vCPUs (AMD EPYC).", "r²SCAN+rVV10 relaxations and responses to fields and strains, for 1 phase, in our DFT code (94 atoms): 116 s on one H200.", "the phases relaxed again in r²SCAN, in our DFT code, with steps from PET-MAD (94 atoms): 69 s on 8 vCPUs (AMD EPYC).", "r²SCAN relaxations and responses to fields and strains, for 1 phase, in our DFT code (94 atoms): 72 s on one H200.", "the phases relaxed again in PBEsol, in our DFT code, with steps from PET-MAD (94 atoms): 47 s on 8 vCPUs (AMD EPYC).", "PBEsol relaxations and responses to fields and strains, for 1 phase, in our DFT code (94 atoms): 64 s on one H200.", "the phases relaxed again in LDA, in our DFT code, with steps from PET-MAD (94 atoms): 53 s on 8 vCPUs (AMD EPYC).", "LDA relaxations and responses to fields and strains, for 1 phase, in our DFT code (94 atoms): 60 s on one H200.", "HSE06 relaxations and responses to fields and strains, for 1 phase, in our DFT code (94 atoms): 192 s on one H200."]}